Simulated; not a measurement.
{"formula": "Zr3GaAl3", "space_group": "C2/m", "property": "optical response and colour of a metal", "method": {"name": "r²SCAN", "program": "dft", "known_error": "In our tests on 21 metals, its reflectance near 633 nm missed the measured one by 4 percentage points in the median, but by 19 to 28 in copper, TiN and AuAl₂, and in an earlier test by 38 in VN."}, "notes": ["The spectrum is that of independent particles, without local fields or spin–orbit coupling. The free electrons' damping isn't calculated, but taken as 0.1 eV. The transitions between bands are smeared by 0.1 eV, and their lifetimes, which would smooth peaks and dips, are left out.", "A reflectance is a flat surface's at normal incidence, and the colour is that of its mirror reflection in daylight. They and ε are means over polarisations. The film is free-standing and has that mean ε, and the sunlight is AM1.5G. The sphere is far smaller than the wavelength, and a value for a range is a mean over photon energy.", "The lowest plasmon is taken as the first energy at which ε₁ rises through zero with an ε₂ under 2, or under 5 if that zero is sharp. The strongest peak of energy loss can lie far higher. Over 8 eV ε₁ often grazes zero, so the plasmon can be many eV wide, and another zero could have counted. Its energy hasn't been tested against measurement."], "values": {"unscreened_plasma_energy_of_free_electrons_eV": 2.68, "least_unscreened_plasma_energy_over_polarisations_eV": 2.51, "polarisation_of_plasmon_and_onset": "in the direction in which the crystal conducts best", "lowest_plasmon_eV": 15.83, "interband_onset_eV": null, "reflectance_percent": {"450 nm": 46, "550 nm": 47, "633 nm": 49, "650 nm": 49}, "permittivity_at_633_nm": {"ε1": 3.5, "ε2": 18}, "interband_ε2": {"0.5 eV": 66, "0.75 eV": 36, "1 eV": 25, "1.25 eV": 23, "1.5 eV": 21, "2 eV": 17, "3 eV": 14, "5 eV": 12}, "colour_CIELAB": {"L*": 74, "a*": 0, "b*": 2, "C*": 2}, "sunlight_absorbed_by_an_opaque_piece_percent": 47, "daylight_through_a_10_nm_film_percent": 27, "width_of_hyperbolic_range_eV": 0.0, "absorption_of_a_small_sphere_in_water_um2_per_um3": {"400 to 700 nm": 14, "700 to 1350 nm": 6.1}, "mean_interband_ε2_from_800_to_2500_nm": 31}, "structure": {"cell": {"a": 10.335, "b": 3.961, "c": 13.756, "beta": 108.29}, "sites": [["Zr", "4i", 0.0098, 0, 0.3737], ["Zr", "4i", 0.1113, 0, 0.9246], ["Zr", "4i", 0.2381, 0, 0.229], ["Ga", "4i", 0.2757, 0, 0.625], ["Al", "4i", 0.3652, 0, 0.4599], ["Al", "4i", 0.3888, 0, 0.9247], ["Al", "4i", 0.4898, 0, 0.7771]], "relaxed_in": "r²SCAN", "starting_structure": "a calculated one from the Alexandria database"}, "ground_state": {"method": "r²SCAN", "program": "dft", "energy_above_hull_meV_per_atom": 72, "magnetic_order": "none"}, "notes_on_the_results": {"notes": ["The free electrons' plasma energy is 2.68 eV (2.8 at 32° from c, 2.7 at 51° from a and 2.5 along b). The plasmon is given for light polarised in the direction in which the crystal conducts best. That polarisation's ε₁ first rises through zero at 1.07 eV, but with an ε₂ of 21 that is too damped to count as a plasmon. The lowest zero that is sharp, or has little loss, is the plasmon at 15.83 eV.", "For light polarised in the direction in which the crystal conducts best, the ε₂ of the transitions between bands is already over 1 at 0.3 eV, the lowest energy that is looked at, so no onset is given. A clear window, in which it stays under 1 just above the plasmon, is looked for only where the plasmon lies under 5 eV.", "At 633 nm, depending on the polarisation, the reflectance runs from 46 to 51%, a contrast of 5 points.", "The absorption of a small sphere of it in water has no strong, clear peak between 0.5 and 5 eV, but rises to 42 μm² per μm³ by 5 eV. The sphere's plasmon needs ε₁ near −3.5 and a small ε₂.", "From 4.89 eV to 6.01 eV, ε₁ is negative for one polarisation and positive for another, and that is the widest of several such stretches. But to count as hyperbolic it has to be larger in size than ε₂ in both, and no such range is 0.05 eV wide. Within that stretch it comes nearest at 5.84 eV, where ε is −2.8 + 11i at 42° from c and 1.6 + 11i at 23° from a."]}, "run_times": {"this_property": ["r²SCAN single point with independent-particle optics (14 atoms, 288 k-points, 144-point k-mesh for the optics, 167 bands, k·p interpolation between the k-points): 55 s on 16 vCPUs (AMD EPYC)."]}}